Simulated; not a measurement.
{"formula": "AuZn2Ga", "space_group": "P2_1/m", "property": "Mössbauer parameters", "of": {"nucleus": "197Au"}, "method": {"name": "r²SCAN", "program": "dft", "known_error": "Those of linear gold(I) were 11 to 38% too small, and those of square-planar gold(III) up to 1.9 mm/s off, most of all where the measured one is near zero."}, "notes": ["Spin–orbit coupling is left out, which can move the gradients at and beside Au. In our tests it moved some heavy elements' by next to nothing, and Bi's in Bi₂Se₃ by over half.", "The line was fitted to shifts from −1.47 to +2.45 mm/s, so one outside that range may be further off."], "structure": {"cell": {"a": 3.357, "b": 8.488, "c": 4.791, "beta": 103.18}, "sites": [["Au", "2e", 0.1683, 0.25, 0.4598], ["Zn", "4f", 0.3479, 0.5204, 0.7337], ["Ga", "2e", 0.7801, 0.25, 0.9129]], "relaxed_in": "r²SCAN", "starting_structure": "a calculated one from the Alexandria database"}, "values": {"sites": {"Au": {"isomer_shift_mm_per_s": null, "quadrupole_splitting_mm_per_s": 2.3, "Vzz_1e21_V_per_m2": 20.3, "asymmetry": 0.64, "Vzz_axis": "at 69° to its shortest bond (to Ga)"}}}, "ground_state": {"method": "r²SCAN", "program": "dft", "energy_above_hull_meV_per_atom": 80, "magnetic_order": "none"}, "notes_on_the_results": {"notes": ["The parameters are for atoms at rest. Velocities are for the γ ray of 77.3 keV. The splitting has the sign of eQVzz, for the ground level's tabulated quadrupole moment Q of +547 mb (Stone, IAEA, INDC(NDS)-0833, 2021).", "At Au the isomer shift comes out as +3.39 mm/s.", "By Löwdin's projections in the DFT code, Au's d orbitals hold 9.68 electrons, and dxy + dx²−y² − (dxz + dyz)/2 − dz² is −0.04, with z along the axis of Vzz. These counts move charge from anions to cations, so they compare only between sites with like neighbours, and to about 0.03 electron. A positive imbalance makes Vzz more positive, but uneven p orbitals, which aren't counted, often outweigh it.", "The isomer shift is against a source in Pt, from the density at the nucleus by a straight line that is fitted to the measured shifts of 12 sites. It misses those by nearly a fifth of their range, so the shift isn't given as a value."]}, "run_times": {"this_property": ["r²SCAN single point with electric field gradients (8 atoms, 3,024 k-points): 28 s on 16 vCPUs (Intel Xeon).", "r²SCAN single point with electric field gradients on a coarser k-mesh as a check (8 atoms, 1,400 k-points): 61 s on 4 vCPUs (Intel Xeon).", "r²SCAN single point (8 atoms, 650 k-points): 15 s on 16 vCPUs (AMD EPYC).", "Together these used 16 vCPU-minutes."]}}